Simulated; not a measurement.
{"material": "amorphous Ge₄₁S₅₉", "family": "infrared chalcogenide glasses", "design": {"base": "S", "second": "Ge", "second_percent": 41, "third": null, "third_percent": 0, "fourth": null, "fourth_percent": 0}, "nominal_atomic_percent": {"Ge": 41.0, "S": 59.0}, "method": "One cell of this glass, which learned potentials quenched from the melt and DFT then relaxed. One cell's values scatter about the glass's. The melts were cooled under a load, which was chosen to bring six trial glasses near their measured densities. So fast a quench leaves more disorder than a real glass has, and the composition may really crystallise or unmix. VASP then calculated the cells in r²SCAN+rVV10 at one k-point, without spin. A learned potential proposes how the ions follow a strain or a field, and directions in which it slides are pinned. That can leave one cell's modulus a fifth too high. The moduli are Voigt's averages, an upper bound. Neighbours are counted within 0.4 Å of the sum of their covalent radii but not across four-membered rings, and their means are over the atoms. The mean bond length averages each kind of bond's median. The formation energy is from the elements' crystals and molecules, with no correction. The electrons' responses are plain r²SCAN's. The spectrum is of independent electrons on a finer mesh, with the empty bands raised by HSE06's shift. Tauc's line is fitted where α is 100,000 to 400,000 per cm. The index is at 1550 nm, from that spectrum alone. The index leaves out the defects' absorption, below the Tauc gap or under 0.25 eV in r²SCAN. A nearly gapless cell's index can be a fifth from the others'.", "check_against_measurements": {"summary": "Against measurements on chalcogenide films and glasses, this method's mean error, and its root-mean-square error in a change, were: density 3% low and 4% (32 cases, and 1 with no value); Young's modulus 14% low and 20% (32 cases); index 7% high and 11% (18 cases); dielectric constant κ 4% high and 24% (8 cases, and 2 with no value); Tauc gap 22% low and 29% (27 cases). Over amorphous materials of all sorts, they were 1% high and 2% for 50 bond lengths, and 1% high and 13% for 53 coordination numbers. Between like materials the Tauc gap did no better than predicting no change. There were too few cases to judge dielectric constant κ. No formation energy or thermal conductivity was compared.", "properties": {"density": {"bar": "met", "least_change_taken_as_resolved": "10%"}, "Young's modulus": {"bar": "missed, with an error in a change of 20%, against a bar of 13% and 44% for predicting no change", "least_change_taken_as_resolved": "22%"}, "refractive index": {"bar": "missed, with an error in a change of 11%, against a bar of 3.5% and 22% for predicting no change", "least_change_taken_as_resolved": "13%"}, "mean bond length": {"bar": "missed, with an error in a change of 2.7% among films, against a bar of 2% and 22% for predicting no change", "least_change_taken_as_resolved": "4%"}, "mean coordination number": {"bar": "missed, with an error in a change of 13% (15% among films), against a bar of 10% and 69% for predicting no change", "least_change_taken_as_resolved": "17%"}}, "failed": {"Tauc gap, between like materials": "an error in a change of 29%, against a bar of 9% and 24% for predicting no change"}}, "atoms_in_the_cell": {"Ge": 41, "S": 59}, "density_g_per_cm3": 3.301, "youngs_modulus_gpa": 27.446, "mean_coordination": 2.8, "mean_bond_length_angstrom": 2.289, "formation_energy_ev_per_atom": -0.224, "static_dielectric_constant": 13.013, "refractive_index": 2.578, "tauc_gap_ev": 1.648, "bulk_modulus_gpa": 18.354, "shear_modulus_gpa": 10.972, "electronic_dielectric_constant": 6.907, "hse06_gap_between_levels_at_gamma_ev": 1.086, "failures": [], "structure_from_the_learned_potential": {"cubic_cell_side_angstrom": 13.359, "positions_angstrom": {"Ge": [[9.266, 1.849, 5.74], [0.372, 8.484, 1.514], [6.129, 8.076, 8.521], [5.87, 2.361, 7.479], [6.413, 6.534, 2.686], [4.355, 7.589, 13.294], [8.071, 11.411, 0.626], [13.277, 7.474, 8.334], [9.563, 6.183, 1.338], [13.207, 4.517, 7.676], [8.629, 9.014, 3.055], [3.124, 12.538, 4.767], [0.844, 10.079, 4.533], [5.7, 2.57, 10.0], [3.02, 6.62, 8.994], [11.001, 11.639, 4.657], [11.574, 11.891, 11.21], [1.996, 2.019, 12.85], [8.892, 0.383, 9.943], [9.216, 9.487, 6.976], [4.153, 13.073, 8.158], [8.896, 6.12, 10.459], [2.06, 10.881, 0.136], [8.562, 3.891, 1.315], [11.942, 6.981, 5.845], [8.723, 5.833, 4.921], [2.262, 2.355, 6.362], [2.443, 4.295, 0.416], [7.62, 3.196, 12.352], [3.489, 0.191, 11.914], [11.68, 1.89, 11.846], [11.12, 12.282, 7.892], [5.451, 5.519, 10.398], [5.306, 10.037, 0.976], [10.275, 8.854, 12.281], [5.82, 0.309, 12.992], [13.265, 4.746, 11.834], [9.286, 0.754, 2.664], [3.443, 9.922, 6.941], [2.554, 5.48, 3.484], [2.5, 1.95, 2.897]], "S": [[3.608, 1.275, 9.735], [1.92, 11.963, 11.522], [11.398, 3.764, 12.932], [10.131, 2.814, 2.576], [1.873, 8.541, 3.427], [0.746, 2.524, 7.982], [7.747, 3.267, 6.713], [4.14, 3.477, 6.327], [7.063, 4.444, 3.019], [5.532, 2.591, 13.151], [12.163, 9.756, 11.403], [1.068, 2.577, 4.5], [12.016, 9.707, 4.28], [2.199, 8.631, 13.162], [8.553, 0.273, 0.592], [0.138, 10.845, 1.151], [10.371, 6.746, 3.361], [7.145, 5.541, 12.071], [1.228, 12.151, 3.777], [8.71, 8.444, 10.81], [10.998, 10.084, 8.132], [1.092, 1.131, 1.379], [5.856, 0.16, 6.868], [1.22, 9.936, 6.758], [9.368, 11.82, 10.926], [9.725, 7.323, 6.757], [8.938, 10.933, 5.268], [7.033, 7.606, 4.553], [5.039, 8.006, 10.443], [9.975, 10.211, 0.722], [4.446, 10.802, 5.144], [3.411, 5.59, 12.281], [10.248, 2.128, 10.123], [6.948, 10.954, 2.513], [9.052, 13.212, 7.754], [7.829, 0.647, 4.294], [12.103, 12.966, 6.052], [6.625, 10.73, 12.494], [3.782, 3.672, 2.246], [11.607, 4.65, 6.173], [7.2, 9.939, 7.899], [7.201, 6.147, 8.565], [1.56, 8.204, 9.698], [3.976, 10.978, 8.859], [11.955, 13.308, 12.902], [6.711, 0.441, 10.446], [0.466, 2.423, 11.151], [11.026, 6.914, 13.124], [3.766, 11.811, 1.214], [12.608, 12.8, 9.444], [12.381, 5.369, 9.592], [1.387, 6.005, 7.025], [7.701, 7.624, 1.16], [1.013, 5.409, 1.714], [2.314, 0.025, 6.802], [11.053, 12.735, 2.753], [4.219, 0.762, 3.715], [4.301, 7.842, 7.029], [4.274, 6.938, 2.305]]}}, "structure_relaxed_by_dft": {"cubic_cell_side_angstrom": 13.48, "positions_angstrom": {"Ge": [[9.305, 1.973, 5.515], [0.242, 8.478, 1.748], [6.157, 8.172, 8.617], [6.007, 2.402, 7.46], [6.443, 6.674, 2.704], [4.234, 7.617, 13.426], [8.175, 11.454, 0.608], [13.408, 7.505, 8.304], [9.574, 6.215, 1.333], [13.452, 4.668, 7.6], [8.718, 9.123, 3.075], [3.128, 12.738, 4.757], [0.841, 10.287, 4.616], [5.819, 2.594, 9.971], [2.963, 6.737, 8.894], [11.036, 11.781, 4.761], [11.745, 11.878, 11.339], [2.293, 1.929, 12.949], [9.117, 0.356, 10.157], [9.297, 9.596, 7.059], [4.247, 13.306, 8.189], [8.831, 6.148, 10.537], [1.892, 10.788, 0.112], [8.515, 3.913, 1.332], [12.159, 7.209, 5.897], [8.808, 5.983, 4.921], [2.357, 2.424, 6.407], [2.003, 4.413, 0.378], [7.606, 3.287, 12.376], [3.48, 13.19, 12.305], [11.953, 1.744, 12.156], [11.248, 12.388, 8.014], [5.277, 5.631, 10.568], [5.35, 10.128, 0.97], [10.362, 8.822, 12.361], [5.994, 0.254, 12.825], [13.329, 4.568, 12.382], [9.237, 0.697, 2.671], [3.509, 10.13, 6.959], [2.764, 5.461, 3.591], [2.529, 2.04, 2.869]], "S": [[3.8, 1.34, 9.759], [1.966, 11.604, 11.53], [11.67, 3.38, 0.11], [9.947, 2.835, 2.835], [1.808, 8.658, 3.593], [0.866, 2.685, 8.036], [7.851, 3.344, 6.675], [4.262, 3.53, 6.365], [7.027, 4.573, 3.035], [5.604, 2.499, 13.22], [12.286, 9.717, 11.528], [1.167, 2.681, 4.548], [12.114, 9.876, 4.388], [2.019, 8.543, 13.479], [8.626, 0.249, 0.552], [0.046, 10.892, 1.243], [10.44, 6.832, 3.311], [7.054, 5.625, 12.185], [1.24, 12.311, 3.742], [8.803, 8.502, 10.854], [11.092, 10.178, 8.224], [1.179, 1.156, 1.379], [5.952, 0.209, 6.866], [1.277, 10.213, 6.828], [9.516, 11.876, 11.115], [9.838, 7.455, 6.751], [8.981, 11.111, 5.412], [7.11, 7.762, 4.559], [5.041, 8.138, 10.523], [10.054, 10.19, 0.698], [4.477, 11.007, 5.135], [3.375, 5.656, 12.465], [10.459, 2.094, 10.479], [7.053, 11.036, 2.518], [9.245, 13.395, 7.967], [7.788, 0.591, 4.305], [12.189, 13.095, 6.134], [6.709, 10.754, 12.607], [3.707, 3.746, 2.068], [11.858, 4.845, 6.078], [7.273, 10.019, 7.988], [7.207, 6.237, 8.594], [1.553, 8.388, 9.613], [4.064, 11.194, 8.866], [12.247, 13.212, 13.064], [6.884, 0.444, 10.458], [0.486, 2.44, 11.357], [11.026, 6.823, 13.16], [3.66, 11.926, 0.996], [12.764, 12.824, 9.576], [12.845, 5.546, 9.54], [1.5, 6.182, 6.877], [7.75, 7.733, 1.18], [1.06, 5.709, 2.075], [2.387, 0.115, 6.82], [10.983, 12.772, 2.793], [4.244, 0.815, 3.679], [4.362, 8.023, 7.066], [4.311, 7.093, 2.349]]}}, "run_times": ["melt and quench on a learned NEP in LAMMPS, and an anneal on PET-MAD-S 1.6, 6 runs (100 atoms): 898 to 923 s each on 4 vCPUs (AMD EPYC).", "r²SCAN+rVV10 relaxation in VASP, 6 runs (100 atoms): 330 to 1,461 s each on 16 vCPUs (AMD EPYC, Intel Xeon).", "r²SCAN response to a field in VASP, 4 runs (100 atoms): 911 to 4,341 s each on 16 vCPUs (AMD EPYC, Intel Xeon).", "r²SCAN+rVV10 force constants in VASP, 4 runs (100 atoms): 446 to 691 s each on 16 vCPUs (AMD EPYC, Intel Xeon).", "r²SCAN+rVV10 elastic constants in VASP, 6 runs (100 atoms): 652 to 1,124 s each on 16 vCPUs (AMD EPYC, Intel Xeon).", "HSE06 levels in VASP, 4 runs (100 atoms): 106 to 166 s each on 16 vCPUs (AMD EPYC, Intel Xeon).", "r²SCAN optical spectrum in VASP, 4 runs (100 atoms): 377 to 471 s each on 16 vCPUs (Intel Xeon)."]}